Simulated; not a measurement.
{"formula": "Fe2Co2Ge", "space_group": "R-3m", "property": "surface energy and work function", "of": {"face": "(0 0 0 1)", "termination": "half a plane of Ge, with Co at 0.85 Å beneath it as cut"}, "method": {"name": "r²SCAN on a slab", "program": "dft", "known_error": "In our r²SCAN tests on four faces of Fe and Ni, work functions were 0.25 to 1.0 eV too low, and Fe's mean surface energy matched measurement; other magnets' are untested."}, "notes": ["The slab was started in the crystal's magnetic order, and no other was tried at the face.", "The surface stress is rough: in our test on one face of a metal, it went from 0.8 to 1.9 N/m with the mesh and the thickness.", "The moments are sizes, for each element's outermost atoms, however deep those lie. Each is within a sphere whose radius is about 0.4 of its atom's shortest bond, so a change in that bond at the face changes the value by that alone.", "The cut leaves half of one plane on each side, and a face that ends in a whole plane can have very different values.", "The cut breaks 28.8 Fe–Ge (2.56 to 2.83 Å), 21.6 Co–Co (2.87 Å), 21.6 Co–Ge (2.46 Å) and 14.4 Fe–Co (2.47 Å) bonds per nm², for the two new faces together.", "The slab is bare and stoichiometric. A learned potential (PET-OMat) chose its cut and starting positions, from which r²SCAN relaxed it. A reconstruction may have been missed, and no other thickness was tried.", "The remaining notes are on the crystal's structure and ground state.", "r²SCAN puts the magnetic metals Cr, Fe and Co too low in energy beside many of their compounds, so one that has been made can seem unstable, most of all where that element is among its competing phases.", "r²SCAN can give a metal moments that are too large, or that the real one lacks, and can choose the wrong order."], "values": {"surface_energy_J_per_m2": 2.17, "work_function_eV": 4.73, "tensile_surface_stress_averaged_over_directions_N_per_m": 1.5, "outer_atoms_move_out_from_slab_middle_A": {"Ge": -0.12}, "moment_within_spheres_of_topmost_atoms_μB": {"Co": 1.97, "Fe": 2.82}, "their_moment_within_spheres_in_the_crystal_μB": {"Co": 1.65, "Fe": 2.85}}, "structure": {"cell": {"a": 4.004, "c": 12.559}, "sites": [["Fe", "6c", 0, 0, 0.2039], ["Co", "6c", 0, 0, 0.4009], ["Ge", "3a", 0, 0, 0]], "relaxed_in": "r²SCAN", "starting_structure": "a calculated one from the Alexandria database", "slab": {"atoms": 30, "thickness_A": 12.6, "surface_cell": {"a": 4.0, "b": 6.93, "gamma": 90.0}}}, "ground_state": {"method": "r²SCAN", "program": "dft", "energy_above_hull_meV_per_atom": 54, "magnetic_order": "ferromagnetic"}, "notes_on_the_results": {"notes": ["Another cut of this face gives 2.18 J/m², as the mean of its two sides."]}, "run_times": {"this_property": ["The learned potential PET-OMat, first guess at the structure, which DFT may not use (5 atoms): 6 s on 4 vCPUs (AMD EPYC).", "The learned potential PET-OMat, screening and relaxations of candidate slabs, 3 runs (at most 96 atoms): from 25 s (1 face) to 87 s (15 faces) on 16 vCPUs, summing to 2.4 min.", "r²SCAN relaxation in a fixed cell, 2 runs (spin-polarised, cell with vacuum, 5 steps): 7 s (30 atoms, 45 k-points) and 8 s (40 atoms, 40 k-points) on one H100 GPU.", "r²SCAN relaxation in a fixed cell, 3 runs (spin-polarised, cell with vacuum): from 18 s (15 atoms, 81 k-points, 4 steps) to 85 s (20 atoms, 81 k-points, 5 steps) on 16 vCPUs (AMD EPYC), summing to 3.0 min.", "r²SCAN single point, 2 runs (spin-polarised): 3.6 min (10 atoms, 1,920 k-points) and 9.4 min (30 atoms, 112 k-points, cell with vacuum) on 4 vCPUs.", "r²SCAN single point, 7 runs (spin-polarised): from 21 s (5 atoms, 3,136 k-points) to 4.1 min (40 atoms, 96 k-points, cell with vacuum) on 16 vCPUs, summing to 10 min.", "r²SCAN single point (5 atoms, 3,584 k-points, spin-polarised): 5.3 min on 4 vCPUs (Intel Xeon Platinum 8259CL).", "Together these used 5.4 vCPU-hours and 15 s of an H100.", "These runs were for 5 cuts of its faces together."]}}